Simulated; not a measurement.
{"formula": "Ti3RuRh2", "space_group": "P4/mmm", "property": "optical response and colour of a metal", "method": {"name": "r²SCAN", "program": "dft", "known_error": "In our tests on 21 metals, its reflectance near 633 nm missed the measured one by 4 percentage points in the median, but by 19 to 28 in copper, TiN and AuAl₂, and in an earlier test by 38 in VN."}, "notes": ["The spectrum is that of independent particles, without local fields or spin–orbit coupling. The free electrons' damping isn't calculated, but taken as 0.1 eV. The transitions between bands are smeared by 0.1 eV, and their lifetimes, which would smooth peaks and dips, are left out.", "A reflectance is a flat surface's at normal incidence, and the colour is that of its mirror reflection in daylight. They and ε are means over polarisations. The film is free-standing and has that mean ε, and the sunlight is AM1.5G. The sphere is far smaller than the wavelength, and a value for a range is a mean over photon energy. The dip is the lowest clear local minimum from 390 to 750 nm, and its place is only rough.", "The lowest plasmon is taken as the first energy at which ε₁ rises through zero with an ε₂ under 2, or under 5 if that zero is sharp. The strongest peak of energy loss can lie far higher. Over 8 eV ε₁ often grazes zero, so the plasmon can be many eV wide, and another zero could have counted. Its energy hasn't been tested against measurement."], "values": {"unscreened_plasma_energy_of_free_electrons_eV": 4.7, "least_unscreened_plasma_energy_over_polarisations_eV": 3.44, "polarisation_of_plasmon_and_onset": "across c", "lowest_plasmon_eV": 10.89, "interband_onset_eV": null, "reflectance_percent": {"450 nm": 51, "550 nm": 48, "633 nm": 48, "650 nm": 48}, "permittivity_at_633_nm": {"ε1": 8.8, "ε2": 19}, "dip_in_reflectance": {"wavelength_nm": 660, "reflectance_percent": 47}, "interband_ε2": {"0.5 eV": 59, "0.75 eV": 30, "1 eV": 21, "1.25 eV": 20, "1.5 eV": 19, "2 eV": 18, "3 eV": 26, "5 eV": 14}, "colour_CIELAB": {"L*": 75, "a*": 1, "b*": -3, "C*": 3}, "sunlight_absorbed_by_an_opaque_piece_percent": 44, "daylight_through_a_10_nm_film_percent": 22, "width_of_hyperbolic_range_eV": 0.0, "absorption_of_a_small_sphere_in_water_um2_per_um3": {"400 to 700 nm": 8.7, "700 to 1350 nm": 6.3}, "mean_interband_ε2_from_800_to_2500_nm": 27}, "structure": {"cell": {"a": 3.107, "c": 9.088}, "sites": [["Ti", "1a", 0, 0, 0], ["Ti", "2g", 0, 0, 0.3356], ["Ru", "1d", 0.5, 0.5, 0.5], ["Rh", "2h", 0.5, 0.5, 0.1651]], "relaxed_in": "r²SCAN", "starting_structure": "a calculated one from the Alexandria database"}, "ground_state": {"method": "r²SCAN", "program": "dft", "energy_above_hull_meV_per_atom": 26, "magnetic_order": "none"}, "notes_on_the_results": {"notes": ["The free electrons' plasma energy is 4.70 eV (5.2 across c and 3.4 along c). The plasmon is given for light polarised across c, where the crystal conducts best. That polarisation's ε₁ first rises through zero at 1.34 eV, but with an ε₂ of 19 that is too damped to count as a plasmon. The lowest zero that is sharp, or has little loss, is the plasmon at 10.89 eV.", "Up to 8 eV, the mean ε₂ of the transitions between bands has a local peak of 28 at 3.9 eV. For light polarised across c, the ε₂ of the transitions between bands is already over 1 at 0.3 eV, the lowest energy that is looked at, so no onset is given. A clear window, in which it stays under 1 just above the plasmon, is looked for only where the plasmon lies under 5 eV.", "At 633 nm, depending on the polarisation, it reflects 47% across c and 50% along c, a contrast of 3 points.", "The absorption of a small sphere of it in water has no strong, clear peak between 0.5 and 5 eV, but rises to 34 μm² per μm³ by 5 eV. The sphere's plasmon needs ε₁ near −3.5 and a small ε₂.", "From 1.17 eV to 1.33 eV, ε₁ is negative for one polarisation and positive for another. But to count as hyperbolic it has to be larger in size than ε₂ in both, and no such range is 0.05 eV wide. Within that stretch it comes nearest at 1.24 eV, where ε is −2.3 + 19i across c and 2.7 + 25i along c."]}, "run_times": {"this_property": ["r²SCAN single point with independent-particle optics (6 atoms, 726 k-points, 363-point k-mesh for the optics, 104 bands, k·p interpolation between the k-points): 66 s on 4 vCPUs (AMD EPYC)."]}}